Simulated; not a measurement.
{"formula": "Sc3RhAl3Sn2", "space_group": "P-62m", "property": "Mössbauer parameters", "of": {"nucleus": "119Sn"}, "method": {"name": "r²SCAN", "program": "dft", "known_error": "In our tests its isomer shifts missed 27 measured ones by 0.12 mm/s on average, and its splittings were typically a quarter off, and too large for tin(II)."}, "notes": ["The parameters are for atoms at rest. Velocities are for the γ ray of 23.87 keV. The splitting has the sign of eQVzz, for the excited level's tabulated quadrupole moment Q of −132 mb (Stone, IAEA, INDC(NDS)-0833, 2021).", "The isomer shift is against CaSnO₃ or SnO₂, from the density at the nucleus by a straight line that is fitted to the measured shifts of 27 sites. How well it ranks similar crystals hasn't been tested.", "Spin–orbit coupling is left out, which can move the gradients at and beside Sn. In our tests it moved some heavy elements' by next to nothing, and Bi's in Bi₂Se₃ by over half."], "structure": {"cell": {"a": 6.972, "c": 4.158}, "sites": [["Sc", "3f", 0.3942, 0, 0], ["Rh", "1a", 0, 0, 0], ["Al", "3g", 0.775, 0, 0.5], ["Sn", "2d", "1/3", "2/3", 0.5]], "relaxed_in": "r²SCAN", "starting_structure": "a calculated one from the Open Quantum Materials Database"}, "values": {"sites": {"Sn": {"isomer_shift_mm_per_s": 1.71, "quadrupole_splitting_mm_per_s": 0.83, "Vzz_1e21_V_per_m2": -9.96, "asymmetry": 0, "Vzz_axis": "along c"}}}, "ground_state": {"method": "r²SCAN", "program": "dft", "energy_above_hull_meV_per_atom": 35, "magnetic_order": "none"}, "notes_on_the_results": {"notes": ["By Löwdin's projections, Sn's valence shell holds 1.28 s and 3.25 p electrons, of which the p orbital along the axis of Vzz holds 1.22 electrons, and the two across it 1.02 each on average. These counts move charge from anions to cations, so they compare only between sites with like neighbours, and to about 0.03 electron. In our tests an imbalance of under 0.2 electron followed the gradient poorly. In a few test crystals an s electron was worth about +3.6 mm/s of shift, and a p electron −0.4."]}, "run_times": {"this_property": ["r²SCAN single point with electric field gradients (9 atoms, 2,880 k-points): 8 s on 16 vCPUs (AMD EPYC).", "r²SCAN single point with electric field gradients (9 atoms, 1,215 k-points): 33 s on 4 vCPUs (Intel Xeon).", "r²SCAN single point (9 atoms, 588 k-points): 21 s on 4 vCPUs (Intel Xeon).", "Together these used 5.7 vCPU-minutes."]}}